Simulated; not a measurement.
{"defect": "Sn in place of Ga", "passivant": "H", "place": "2.5 Å into the amorphous InGaZnO₄ from interface 2, amorphous InGaZnO₄ over amorphous Al₂O₃", "stack": "amorphous Al₂O₃ on amorphous InGaZnO₄", "series": ["H beside an impurity on one Ga site of amorphous InGaZnO₄ (at Ga19) in a stack of amorphous Al₂O₃ on amorphous InGaZnO₄, by the impurity"], "model": "The clean cell has 270 atoms and is 11.0 × 11.0 Å in the plane. It repeats 14 Å of amorphous InGaZnO₄ and 11 Å of amorphous Al₂O₃, with no vacuum. The periodic stack has 14 Å of amorphous InGaZnO₄ and 11 Å of amorphous Al₂O₃, with two abrupt interfaces and no hydrogen. Both glasses were melted and quenched together, with walls to keep their cations from mixing, on the learned potential NEP89, and then annealed on the learned potential PET-MAD, while a restraint kept the layers from polarising along the normal. This one was chosen from 8 that r²SCAN relaxed, by their energies, gaps, built-in fields and odd coordinations. r²SCAN aged it by keeping whichever of 630 local disturbances lowered it, and relaxed its atoms and its period at a fixed area. The disorder of so small a cell leaves a built-in field of about 0.4 V/nm in the amorphous InGaZnO₄, in r²SCAN. It is one model of many possible local structures.", "method": "Plane-wave PAW DFT in our DFT code, with waves that fade out about a cutoff of 510 eV and end at 561, the one k-point (¼, ¼, ¼) and 0.01 eV of Gaussian smearing. The meta-GGA r²SCAN and the screened hybrid HSE06 each relaxed all the atoms, at a fixed lattice. The learned potential PET-MAD, which knows no charge, relaxed 44 starts of the bare defect and 78 with the passivant, and proposed their forms. Rough neutral single points, and then the relaxed states' orbitals, suggested which charges could be stable with the Fermi level between about -0.1 and 4.2 eV on HSE06's scale below. No charge past ±4 was tried, nor past ±2 in a cell that differs from the clean one only by an O atom or an added H. r²SCAN relaxed the likeliest forms, and any that were built by rule, with the charge +1 or 0 when bare and +2, +1 or 0 with the passivant. In each charge that the bare defect or the passivated one held, it also relaxed any new form among the lowest two that another learned potential found from those forms and 32 or more distortions. For the bare and the passivated defect that search had two rounds, whose starts and forms are counted together, repeats included. The second had more and other distortions, and handed up to twice as many forms to r²SCAN. HSE06 relaxed the lowest of them, and further starts. Each charge's lowest state was then solved again with a free spin and a search for lower electronic states. A charge counts only if it stays at the defect, and its periodic images are removed by this study's own solution of Komsa and Pasquarello's model for layered dielectrics. The single points are only of the charges that HSE06 holds. So small a cell can't show a shallow level. A layer's band edges are calculated apart, in the same functional on a k-mesh, and lined up by the potential at its inner atoms. They are the bulk material's, and lack a thin layer's confinement, though a monolayer's are those of the lone sheet. A crystal's have r²SCAN's shift from spin–orbit coupling, which nothing else has, and a glass's lie in the tails of its bands. No energy has vibrations or temperature.", "known_errors": "Against 10 measured activation energies of H₂'s reaction with dangling bonds and of the H's loss, with zero-point terms, HSE06 was 0.35 eV off on average (16% of their size). That missed our marks, but beat predicting no change between like cases. The others' mean misses were: HISS 0.36 eV (17%), r²SCAN 0.39 eV (18%). At the Si and Ge of a channel, its barriers counted from H₂ in the gas were on average 0.33 eV too low (21%), and its energies to free an H atom 0.48 eV too high (18%). Some of the measured barriers count from H₂ dissolved in the oxide, which could move that first error by 0.1 eV (6%) either way. Those are all in Si, SiGe, SiC or SiO₂, and no other material's, passivant's or step's energy was checked. r²SCAN's anharmonic X–H stretches were on average 2.6% from 12 measured ones, some of them on free surfaces. That failed our check, as it did no better between like cases than predicting no change. Against 10 measured levels of dangling bonds at Si and SiC under SiO₂, HSE06 was 0.58 eV off on average (28% of the gap). That failed our check, as it did no better between like cases than predicting no change. On Si its +1/0 levels were on average 0.31 eV too low (28%), and its 0/−1 levels 0.13 eV too high (12%). On SiC those of a C adatom over a second-layer C, which may not be the measured centre, were 2.01 eV too high (62%). Against 46 measured levels of main-group defects in bulk crystals, placed in the middle of such stacks' channels, HSE06 gave a value for 43, and was 0.13 eV off on average (7% of the gap). That missed our marks, but beat predicting no change between like cases. Against 24 measured levels of transition metals placed likewise, HSE06 was 0.18 eV off on average (13% of the gap). That passed our check. Against 9 measured levels in insulators, which are less surely assigned, HSE06 gave a value for 7, and was 0.54 eV off on average (8% of the insulator's calculated gap), mostly too low. That missed our marks, but beat predicting no change between like cases. Against 36 measured valence offsets at insulators, HSE06 was 0.73 eV off on average (36% of their size), mostly too low. That missed our marks, but beat predicting no change between like cases. HSE06's isotropic hyperfine couplings were a median of 22% from 9 measured ones. That missed our marks, but beat predicting no change between like cases. This stack's HSE06 barrier for holes from amorphous InGaZnO₄ into amorphous Al₂O₃, as a mean over its interfaces, is 1.21 eV (127%) under one laboratory's measurement, and has the opposite sign, so which side's band edge is the higher is probably wrong here. A 4×4 k-mesh moved r²SCAN's formation energies of seven defects by up to 0.03 eV (about 1%) in a stack on Si that is 12 Å wide, and a Si vacancy's by 0.18 eV (about 5%) in one of 11 Å. The search for forms had one round unless the method says two, and it can miss a lower one, above all in a glass. After one round, a harder search put some charge over 0.1 eV lower in r²SCAN in 18 of 70 random defects, by 0.55 eV on average (19% of those formation energies) and up to 1.3. After two, a third round did so in 8 of 50 others, by 0.47 eV on average (23% of those formation energies) and up to 1.0. A state with fewer than two unpaired electrons had our DFT code's light search for lower electronic states, and its standard one lowered none of 180 such states. In 139 defects, VASP's r²SCAN levels on the same structures differed by 0.02 eV on average (0.8% of the first layer's HSE06 gap). In 73 cases drawn at random, a wider search from another seed found a passivated form over 0.1 eV lower in r²SCAN for 21, by up to 3.44 eV (74% of its binding energy). In 69 cases, VASP's r²SCAN binding energy on the same structures differed by 0.03 eV on average (0.5%).", "notes": ["The lone interstitial: In HSE06's charge +1 it brings the new bonds Ga18–O129, In24–O110, In24–O231, In37–O72, In37–O218, In39–O117, Zn41–O258, Zn43–O85, Zn44–O104 and O90–H271. In HSE06's charge +1 the stack has rebonded well beyond the defect, and an atom over 5 Å away has moved by over 1 Å. Its energy and levels include that rearrangement.", "In HSE06 the valence band of amorphous Al₂O₃ reaches into the gap of amorphous InGaZnO₄, to 0.11 eV, so a level or a Fermi level under that lies in that band.", "Bare: None of the other charges that were tried gave HSE06 a deep level in that range. This cell can't show a shallow level.", "With the passivant: In HSE06 these atoms have left their sites in the clean stack, by up to 4.1 Å: in charge +1 and 0, O65. The energies and levels of such a charge include that rearrangement.", "With the passivant: A level within about 1 eV of an edge of amorphous InGaZnO₄ may be that of a carrier which the glass traps by itself, beside the defect.", "With the passivant: At a level outside the gap of amorphous InGaZnO₄, one of the two charges would in time give its carrier to those bands. It stays at the defect here, since this thin cell's gap is wider or its own atoms hold it."], "conventions": "Edges, levels and orbitals count from each functional's own valence edge of amorphous InGaZnO₄, where that layer comes nearest to the bare defect, though a lone interstitial inside that layer counts from the edge at its own place. A built-in field makes that edge vary with depth, which moves any energy that changes the charge. A binding energy is what it takes to remove the passivant, and a reaction energy is negative where passivation gives energy off. An energy at an edge or at mid-gap has the Fermi level there in amorphous InGaZnO₄, and each defect in its lowest held charge. Atoms keep their numbers in the clean stack, added ones follow those, and z runs across the layers. Each near atom is at its periodic image nearest the defect, so a bond may cross the cell's edge. An IAO charge is an atom's charge in our DFT code's intrinsic atomic orbitals.", "band_edges_eV": {"HSE06": {"amorphous InGaZnO₄": {"valence": 0.0, "conduction": 2.62}, "amorphous Al₂O₃": {"valence": 0.11, "conduction": 5.54}}, "HISS": {"amorphous InGaZnO₄": {"valence": 0.0, "conduction": 3.55}, "amorphous Al₂O₃": {"valence": 0.04, "conduction": 6.54}}, "TASK": {"amorphous InGaZnO₄": {"valence": 0.0, "conduction": 2.47}, "amorphous Al₂O₃": {"valence": 0.0, "conduction": 6.12}}, "r²SCAN": {"amorphous InGaZnO₄": {"valence": 0.0, "conduction": 1.51}, "amorphous Al₂O₃": {"valence": 0.08, "conduction": 4.45}}}, "binding_energy_eV": {"against a free H atom": {"with both in charge +1": {"HSE06": 1.3, "r²SCAN": 1.46}, "at the valence edge": {"HSE06": 5.17, "HISS": 5.82, "r²SCAN": 4.34}, "at mid-gap": {"HSE06": 3.86, "HISS": 4.04, "r²SCAN": 3.58}, "at the conduction edge": {"HSE06": 2.55, "HISS": 2.46, "r²SCAN": 2.83}}, "against interstitial H, as found at one place 4.7 Å into the amorphous InGaZnO₄": {"at the valence edge, where HSE06 gives that the charge +1": {"HSE06": -0.6}, "at mid-gap, where HSE06 gives that the charge +1": {"HSE06": -0.6}, "at the conduction edge, where HSE06 gives that the charge +1": {"HSE06": -0.6}}}, "reaction_energy_at_mid-gap_eV": {"exchanging atoms with H₂ molecules": {"HSE06": -1.6, "HISS": -1.78}}, "effect on the gap of amorphous InGaZnO₄": {"bare, it has the charge +1 across the gap, as a fixed charge or an ionised donor; with the passivant, it has the charge +2 across the gap, as a fixed charge or an ionised donor": ["HSE06", "r²SCAN"], "bare, it has the charge +1 across the gap, as a fixed charge or an ionised donor; with the passivant, it has a deep level in the gap": ["HISS", "TASK"]}, "lowest_held_charges_as_the_Fermi_level_rises_through_that_gap": {"bare": {"HSE06": ["+1"], "HISS": ["+1"], "TASK": ["+1"], "r²SCAN": ["+1"]}, "passivated": {"HSE06": ["+2"], "HISS": ["+2", "0"], "TASK": ["+2", "0"], "r²SCAN": ["+2"]}}, "charge_transition_levels_eV": {"bare": "No deep level was found.", "passivated": {"+2/+1, which are never the lowest together in HSE06": {"HSE06": 3.87, "HISS": 4.57, "TASK": 3.24, "r²SCAN": 2.87}, "+2/0": {"HSE06": 2.82, "HISS": 3.45, "TASK": 2.14, "r²SCAN": 1.91}, "+1/0, which are never the lowest together in HSE06": {"HSE06": 1.78, "HISS": 2.34, "TASK": 1.03, "r²SCAN": 0.95}}}, "agreement_of_the_functionals": {"spread_of_the_binding_energy_at_mid-gap": "0.46 eV, or 12% of HSE06's binding energy", "all_give_the_reaction_with_the_elements_one_sign": true}, "bare_at_mid-gap_in_HSE06": [{"charge": "+1", "net_spin_moment_mu_B": 0, "atoms": [{"atom": "Sn271", "bonds_angstrom": {"O96": 1.923, "O238": 1.929, "O65": 1.95, "O131": 2.022, "O116": 2.194}, "iao_charge": 1.67}, {"atom": "Ga16", "bonds_angstrom": {"O232": 1.811, "O126": 1.819, "O116": 1.885, "O88": 1.924}, "bond_angles_degrees": [96.4, 103.1, 103.9, 110.6, 113.5, 125.1], "iao_charge": 1.02, "iao_charge_in_the_clean_stack": 1.06}, {"atom": "O238", "bonds_angstrom": {"Ga17": 1.921, "Sn271": 1.929, "Zn58": 2.043}, "bond_angles_degrees": [91.6, 103.0, 108.5], "iao_charge": -0.91, "iao_charge_in_the_clean_stack": -0.86}, {"atom": "In22", "bonds_angstrom": {"O231": 2.045, "O203": 2.082, "O131": 2.123, "O64": 2.175, "O77": 2.262}, "iao_charge": 1.23, "iao_charge_in_the_clean_stack": 1.23}, {"atom": "O65", "bonds_angstrom": {"Sn271": 1.95, "Zn46": 2.007, "In35": 2.339}, "bond_angles_degrees": [100.1, 111.7, 148.1], "iao_charge": -1.01, "iao_charge_in_the_clean_stack": -0.95}, {"atom": "In39", "bonds_angstrom": {"O218": 2.043, "O102": 2.055, "O70": 2.083, "O261": 2.23, "O117": 2.364}, "iao_charge": 1.24}, {"atom": "O72", "bonds_angstrom": {"Ga1": 1.835, "Ga2": 1.87, "In21": 2.374}, "bond_angles_degrees": [111.4, 116.7, 117.1], "iao_charge": -0.8, "iao_charge_in_the_clean_stack": -0.8}, {"atom": "O88", "bonds_angstrom": {"Ga15": 1.856, "Ga16": 1.924, "Zn51": 1.999}, "bond_angles_degrees": [103.3, 107.1, 117.5], "iao_charge": -0.96, "iao_charge_in_the_clean_stack": -0.97}], "new_bonds_angstrom": {"Ga16–O88": 1.92, "In21–O72": 2.37, "In39–O117": 2.36, "O65–Sn271": 1.95, "O96–Sn271": 1.92, "O116–Sn271": 2.19, "O124–Al155": 2.06, "O131–Sn271": 2.02, "Al187–O249": 2.02, "O238–Sn271": 1.93}, "broken_bonds_angstrom": {"Ga16–O238": 2.57, "In22–O65": 3.0, "In39–O72": 3.15, "O88–Al155": 3.24, "O97–Al187": 2.3}, "largest_move_of_a_host_atom_angstrom": {"within 5 Å": 0.74, "beyond": 0.72}, "included_correction_for_periodic_images_eV": -0.04}], "passivated_in_HSE06": [{"charge": "+2", "net_spin_moment_mu_B": 0, "atoms": [{"atom": "Sn271", "bonds_angstrom": {"O96": 1.904, "O65": 1.94, "O238": 1.965, "O131": 1.983, "O116": 2.269}, "iao_charge": 1.7}, {"atom": "H272", "bonds_angstrom": {"O128": 0.964}, "iao_charge": 0.38}, {"atom": "Ga17", "bonds_angstrom": {"O64": 1.8, "O243": 1.843, "O95": 1.855, "O238": 1.977}, "bond_angles_degrees": [87.4, 89.3, 109.8, 112.2, 125.4, 125.8], "iao_charge": 1.06, "iao_charge_in_the_clean_stack": 1.06}, {"atom": "O131", "bonds_angstrom": {"Zn45": 1.895, "Sn271": 1.983, "In22": 2.141}, "bond_angles_degrees": [105.3, 119.9, 131.4], "iao_charge": -1.0, "iao_charge_in_the_clean_stack": -0.95}, {"atom": "In22", "bonds_angstrom": {"O231": 2.06, "O203": 2.074, "O131": 2.141, "O64": 2.162, "O77": 2.267}, "iao_charge": 1.24, "iao_charge_in_the_clean_stack": 1.23}, {"atom": "O65", "bonds_angstrom": {"Zn46": 1.903, "Sn271": 1.94, "In35": 2.259}, "bond_angles_degrees": [105.6, 120.8, 133.6], "iao_charge": -1.01, "iao_charge_in_the_clean_stack": -0.95}, {"atom": "In37", "bonds_angstrom": {"O203": 2.072, "O261": 2.094, "O242": 2.122, "O68": 2.197, "O218": 2.46}, "iao_charge": 1.2, "iao_charge_in_the_clean_stack": 1.18}, {"atom": "O100", "bonds_angstrom": {"Ga15": 1.816, "Zn45": 2.0, "Zn57": 2.087}, "bond_angles_degrees": [97.1, 107.2, 137.0], "iao_charge": -1.05, "iao_charge_in_the_clean_stack": -1.0}], "new_bonds_angstrom": {"In21–O72": 2.36, "In37–O218": 2.46, "In39–O117": 2.22, "O65–Sn271": 1.94, "O96–Sn271": 1.9, "O116–Sn271": 2.27, "O128–H272": 0.96, "O131–Sn271": 1.98, "Al187–O249": 1.97, "O238–Sn271": 1.97}, "broken_bonds_angstrom": {"Ga17–O131": 2.65, "In22–O65": 3.07, "In37–O100": 2.89, "In39–O72": 3.23, "Zn46–O92": 2.77, "O97–Al187": 2.42}, "largest_move_of_a_host_atom_angstrom": {"within 5 Å": 0.56, "beyond": 0.68}, "included_correction_for_periodic_images_eV": 0.17, "near_atoms_angstrom": {"H272": [1.41, 0.28, -0.4], "O131": [-0.27, 0.34, 1.8], "O128": [1.64, 1.2, -0.2], "Sn271": [-1.89, 0.58, 0.69], "Zn46": [-0.83, -1.66, -1.11], "O65": [-1.93, -1.34, 0.41], "O92": [0.14, 0.63, -2.33], "O96": [-1.5, 1.84, -0.69], "O77": [1.44, -1.95, 0.75], "Zn45": [1.36, 1.32, 1.87], "Ga9": [0.92, 2.35, -1.72], "In22": [0.19, -1.58, 2.61], "O136": [-2.16, -0.62, -2.22], "Ga15": [3.02, -1.22, 1.36], "O100": [2.61, -0.02, 2.67], "O238": [-2.87, 1.17, 2.28], "Zn51": [3.64, 1.41, -0.14], "O88": [3.96, -0.5, -0.05], "O116": [-4.04, 0.68, -0.03], "O231": [-1.27, -3.03, 2.58], "O64": [-0.76, -0.54, 4.25], "Ga17": [-1.77, 0.91, 3.9], "In35": [-3.15, -2.68, 1.76], "Al155": [4.02, -0.73, -1.94], "O243": [-1.15, 2.63, 3.73], "O252": [4.16, 1.1, -2.07], "O203": [1.48, -2.32, 4.06], "Zn57": [3.65, 1.31, 3.9], "O242": [2.29, 1.03, 5.35], "O95": [-3.35, 0.82, 4.87], "In37": [2.51, -1.08, 5.36], "O261": [0.96, -1.08, 6.76], "O68": [4.56, -1.81, 5.02], "O218": [3.49, -0.48, 7.54]}}, {"charge": "+1", "net_spin_moment_mu_B": 1, "atoms": [{"atom": "Sn271", "bonds_angstrom": {"O96": 1.957, "O238": 1.964, "O131": 2.015, "O116": 2.27}, "bond_angles_degrees": [80.1, 86.1, 90.9, 101.0, 107.2, 169.9], "iao_charge": 1.32}, {"atom": "H272", "bonds_angstrom": {"O65": 1.015}, "iao_charge": 0.34}, {"atom": "Ga16", "bonds_angstrom": {"O232": 1.816, "O126": 1.826, "O116": 1.887, "O88": 1.921}, "bond_angles_degrees": [94.3, 100.7, 106.9, 108.5, 118.4, 123.6], "iao_charge": 1.02, "iao_charge_in_the_clean_stack": 1.06}, {"atom": "O238", "bonds_angstrom": {"Ga17": 1.897, "Sn271": 1.964, "Zn58": 2.01}, "bond_angles_degrees": [91.9, 110.9, 117.2], "iao_charge": -0.92, "iao_charge_in_the_clean_stack": -0.86}, {"atom": "Ga17", "bonds_angstrom": {"O64": 1.809, "O95": 1.851, "O243": 1.865, "O238": 1.897}, "bond_angles_degrees": [89.9, 94.6, 108.6, 111.6, 121.9, 126.6], "iao_charge": 1.04, "iao_charge_in_the_clean_stack": 1.06}, {"atom": "O131", "bonds_angstrom": {"Zn45": 1.936, "Sn271": 2.015, "In22": 2.1}, "bond_angles_degrees": [104.3, 125.8, 129.1], "iao_charge": -0.98, "iao_charge_in_the_clean_stack": -0.95}, {"atom": "In22", "bonds_angstrom": {"O231": 2.055, "O203": 2.059, "O131": 2.1, "O77": 2.138, "O64": 2.156}, "iao_charge": 1.23, "iao_charge_in_the_clean_stack": 1.23}, {"atom": "O65", "bonds_angstrom": {"H272": 1.015, "Al155": 1.901, "Zn46": 2.029, "In28": 2.451}, "bond_angles_degrees": [85.8, 90.2, 101.5, 113.8, 130.3, 136.2], "iao_charge": -0.91, "iao_charge_in_the_clean_stack": -0.95}], "new_bonds_angstrom": {"Ga16–O88": 1.92, "In21–O72": 2.36, "In28–O65": 2.45, "In39–O117": 2.26, "O65–Al155": 1.9, "O65–H272": 1.02, "O96–Sn271": 1.96, "O116–Sn271": 2.27, "O131–Sn271": 2.02, "Al146–O213": 2.19, "O238–Sn271": 1.96}, "broken_bonds_angstrom": {"Ga16–O238": 2.63, "Ga17–O131": 2.93, "In22–O65": 4.3, "In35–O65": 6.4, "In37–O100": 2.57, "In39–O72": 3.21, "Zn46–O136": 2.53, "O88–Al155": 2.77}, "largest_move_of_a_host_atom_angstrom": {"within 5 Å": 4.09, "beyond": 0.6}, "hirshfeld_spins": {"Sn271": 0.41, "O131": 0.11, "O116": 0.09}, "hyperfine_couplings_MHz": [{"atom": "Sn271", "isotope": "Sn-119", "isotropic": -9318.3, "principal_values": [-9844.2, -9071.4, -9039.2]}, {"atom": "O131", "isotope": "O-17", "isotropic": -78.1, "principal_values": [-117.8, -58.8, -57.9]}, {"atom": "O116", "isotope": "O-17", "isotropic": -64.2, "principal_values": [-93.0, -49.9, -49.8]}, {"atom": "O136", "isotope": "O-17", "isotropic": -34.8, "principal_values": [-47.0, -28.7, -28.6]}], "localised_orbitals": [{"eV": 0.92, "spin": "up", "filling": 1.0, "share_on_the_near_atoms": 0.73, "largest_shares": {"Sn271": 0.35, "O131": 0.12, "O116": 0.08, "O238": 0.05}}, {"eV": 2.5, "spin": "down", "filling": 0.0, "share_on_the_near_atoms": 0.63, "largest_shares": {"Sn271": 0.3, "O131": 0.09, "O116": 0.07}}], "included_correction_for_periodic_images_eV": 0.04}, {"charge": "0", "net_spin_moment_mu_B": 0, "atoms": [{"atom": "Sn271", "bonds_angstrom": {"O238": 2.019, "O96": 2.02, "O131": 2.073}, "bond_angles_degrees": [81.1, 99.3, 103.1], "iao_charge": 0.97}, {"atom": "H272", "bonds_angstrom": {"O65": 1.006}, "iao_charge": 0.34}, {"atom": "Ga16", "bonds_angstrom": {"O232": 1.822, "O126": 1.832, "O116": 1.857, "O88": 1.97}, "bond_angles_degrees": [91.9, 98.8, 102.9, 107.9, 122.8, 124.1], "iao_charge": 1.02, "iao_charge_in_the_clean_stack": 1.06}, {"atom": "O238", "bonds_angstrom": {"Ga17": 1.923, "Zn58": 1.997, "Sn271": 2.019}, "bond_angles_degrees": [90.3, 106.7, 111.9], "iao_charge": -0.92, "iao_charge_in_the_clean_stack": -0.86}, {"atom": "In22", "bonds_angstrom": {"O231": 2.054, "O203": 2.057, "O131": 2.117, "O77": 2.136, "O64": 2.151}, "iao_charge": 1.21, "iao_charge_in_the_clean_stack": 1.23}, {"atom": "O65", "bonds_angstrom": {"H272": 1.006, "Al155": 1.918, "Zn46": 2.109, "In28": 2.358}, "bond_angles_degrees": [87.4, 88.5, 102.2, 113.0, 130.1, 138.8], "iao_charge": -0.89, "iao_charge_in_the_clean_stack": -0.95}, {"atom": "In35", "bonds_angstrom": {"O231": 2.05, "O126": 2.099, "O109": 2.131, "O256": 2.175, "O91": 2.262}, "iao_charge": 1.08, "iao_charge_in_the_clean_stack": 1.18}, {"atom": "In39", "bonds_angstrom": {"O102": 2.066, "O218": 2.072, "O70": 2.096, "O261": 2.208, "O117": 2.299}, "iao_charge": 1.24}], "new_bonds_angstrom": {"Ga16–O88": 1.97, "In21–O72": 2.37, "In28–O65": 2.36, "In39–O117": 2.3, "O65–Al155": 1.92, "O65–H272": 1.01, "O96–Sn271": 2.02, "O131–Sn271": 2.07, "Al146–O213": 2.17, "O238–Sn271": 2.02}, "broken_bonds_angstrom": {"Ga16–O238": 2.49, "In22–O65": 4.38, "In35–O65": 6.28, "In39–O72": 3.18, "O88–Al155": 2.83}, "largest_move_of_a_host_atom_angstrom": {"within 5 Å": 4.06, "beyond": 0.6}, "localised_orbitals": [{"eV": 1.07, "spin": "both", "filling": 1.0, "share_on_the_near_atoms": 0.73, "largest_shares": {"Sn271": 0.35, "O131": 0.12, "O238": 0.06, "O96": 0.06}}], "included_correction_for_periodic_images_eV": -0.01}], "hydrogen's_vibrations_in_r²SCAN": {"charge": "+2", "stretches_with_only_that_bond's_atoms_moving_per_cm": [{"bond": "O128–H272", "length_angstrom": 0.97, "with_H": {"harmonic": 3666, "anharmonic_fundamental": 3474}, "with_D": {"harmonic": 2669, "anharmonic_fundamental": 2566}}], "harmonic_modes_of_its_H_with_all_other_atoms_held_per_cm": [773, 897, 3561], "their_zero_point_energy_eV": {"H": 0.324, "D": 0.229}}, "higher_forms_with_the_passivant": {"charge +2": {"r²SCAN": [{"eV_higher": 0.1, "net_spin_moment_mu_B": 0, "new_bonds_angstrom": {"O65–Sn271": 1.98, "O82–Al176": 2.14, "O96–Sn271": 1.92, "O116–Sn271": 2.21, "O128–H272": 0.97, "O131–Sn271": 2.0, "Al187–O249": 2.0, "O238–Sn271": 1.98}, "broken_bonds_angstrom": {"Ga17–O131": 2.73, "In30–O242": 3.1, "O82–Al149": 2.61, "O97–Al187": 2.37}}, {"eV_higher": 0.26, "net_spin_moment_mu_B": 0, "new_bonds_angstrom": {"Ga16–O88": 1.9, "In39–O117": 2.25, "O65–Sn271": 1.95, "O96–Sn271": 1.92, "O116–Sn271": 2.11, "O124–Al155": 2.03, "O131–Sn271": 2.18, "O131–H272": 1.0, "Al187–O249": 1.98, "O238–Sn271": 1.91}, "broken_bonds_angstrom": {"Ga16–O238": 2.74, "Ga17–O131": 3.03, "In22–O65": 2.95, "In39–O72": 3.14, "O88–Al155": 3.24, "O97–Al187": 2.36}}, {"eV_higher": 0.34, "net_spin_moment_mu_B": 0, "new_bonds_angstrom": {"Ga16–O88": 1.95, "In37–O218": 2.36, "In39–O117": 2.21, "O65–Sn271": 2.04, "O65–H272": 1.0, "O96–Sn271": 1.92, "O116–Sn271": 2.13, "O124–Al155": 2.03, "O131–Sn271": 2.01, "Al187–O249": 2.13, "O238–Sn271": 1.95}, "broken_bonds_angstrom": {"Ga16–O238": 2.46, "In22–O65": 3.22, "In27–O116": 2.5, "In35–O65": 2.94, "In37–O100": 2.88, "In39–O72": 3.26, "O88–Al155": 3.24}}, {"eV_higher": 0.51, "net_spin_moment_mu_B": 0, "new_bonds_angstrom": {"In39–O117": 2.25, "O65–Sn271": 1.96, "O96–Sn271": 1.92, "O116–Sn271": 2.24, "O128–H272": 1.0, "O131–Sn271": 2.0, "Al187–O249": 1.99, "O238–Sn271": 1.98}, "broken_bonds_angstrom": {"Ga17–O131": 2.57, "In22–O65": 2.86, "In25–O117": 2.51, "In39–O72": 3.14, "O97–Al187": 2.4}}, {"eV_higher": 0.56, "net_spin_moment_mu_B": 0, "new_bonds_angstrom": {"In37–O218": 2.39, "In39–O117": 2.21, "O65–Sn271": 1.95, "O77–H272": 0.99, "O96–Sn271": 1.92, "O116–Sn271": 2.24, "O131–Sn271": 2.01, "O238–Sn271": 1.98}, "broken_bonds_angstrom": {"In22–O65": 3.15, "In37–O100": 2.85, "In39–O72": 3.22}}, {"eV_higher": 0.61, "net_spin_moment_mu_B": 0, "new_bonds_angstrom": {"In33–O242": 2.45, "O65–Sn271": 1.96, "O96–Sn271": 1.91, "O116–Sn271": 2.13, "O131–Sn271": 2.1, "O131–H272": 1.01, "O238–Sn271": 1.98}, "broken_bonds_angstrom": {"Ga17–O131": 2.8, "In27–O116": 2.5, "In30–O242": 3.04, "Zn50–O243": 2.78}}, {"eV_higher": 0.73, "net_spin_moment_mu_B": 0, "new_bonds_angstrom": {"In33–O242": 2.47, "O65–Sn271": 1.97, "O82–Al176": 2.14, "O96–Sn271": 1.91, "O116–Sn271": 2.13, "O131–Sn271": 2.12, "O131–H272": 1.01, "O238–Sn271": 1.97}, "broken_bonds_angstrom": {"Ga17–O131": 3.06, "In30–O242": 3.33, "Zn57–O100": 2.63, "O82–Al149": 2.65}}, {"eV_higher": 0.84, "net_spin_moment_mu_B": 0, "new_bonds_angstrom": {"Ga16–O88": 1.9, "In26–O87": 2.48, "In39–O117": 2.27, "O65–Sn271": 1.95, "O96–Sn271": 2.0, "O96–H272": 0.98, "O116–Sn271": 2.12, "O124–Al155": 2.07, "O131–Sn271": 2.02, "Al187–O249": 1.9, "O238–Sn271": 1.92}, "broken_bonds_angstrom": {"Ga5–O96": 2.66, "Ga9–O92": 2.53, "Ga16–O238": 2.68, "Ga17–O131": 2.62, "In22–O65": 3.05, "In39–O72": 3.15, "O88–Al155": 3.22, "O89–Al143": 2.5, "O97–Al187": 2.69}}, {"eV_higher": 0.92, "net_spin_moment_mu_B": 0, "new_bonds_angstrom": {"In33–O242": 2.39, "Zn58–O195": 1.98, "O82–Al176": 2.18, "O96–Sn271": 1.94, "O121–Sn271": 2.08, "O128–H272": 0.97, "O131–Sn271": 1.94, "Al187–O249": 1.96, "O238–Sn271": 2.0, "O243–Sn271": 2.24}, "broken_bonds_angstrom": {"Ga17–O131": 3.05, "In30–O242": 3.35, "Zn46–O92": 2.77, "Zn50–O243": 3.09, "Zn58–O121": 2.94, "Zn58–O238": 2.72, "O82–Al149": 2.67, "O97–Al187": 2.5}}, {"eV_higher": 1.29, "net_spin_moment_mu_B": 0, "new_bonds_angstrom": {"Ga15–O65": 2.11, "Ga16–O88": 1.85, "In22–O100": 2.23, "In37–O218": 2.42, "In39–O117": 2.2, "Zn46–O131": 1.98, "O65–Al155": 1.97, "O65–H272": 1.07, "O96–Sn271": 1.92, "O116–Sn271": 2.02, "O128–H272": 1.35, "O131–Sn271": 1.94, "Al146–O213": 2.17, "Al187–O249": 2.03, "O238–Sn271": 1.92}, "broken_bonds_angstrom": {"Ga16–O238": 2.99, "Ga17–O131": 3.85, "In22–O65": 3.97, "In27–O116": 2.54, "In35–O65": 6.36, "In37–O100": 3.13, "In39–O72": 3.2, "Zn45–O131": 3.55, "Zn46–O136": 2.63, "Zn57–O100": 3.06, "O88–Al155": 2.69}}]}, "charge +1": {"HSE06": [{"eV_higher": 0.09, "net_spin_moment_mu_B": 1, "new_bonds_angstrom": {"In21–O72": 2.38, "In37–O218": 2.36, "In39–O117": 2.21, "O65–Sn271": 2.03, "O65–H272": 1.01, "O96–Sn271": 1.96, "O131–Sn271": 2.04, "O238–Sn271": 2.07}, "broken_bonds_angstrom": {"In22–O65": 2.95, "In35–O65": 4.13, "In37–O100": 3.07, "In39–O72": 3.28}}], "r²SCAN": [{"eV_higher": 0.13, "net_spin_moment_mu_B": 1, "new_bonds_angstrom": {"In37–O218": 2.36, "In39–O117": 2.21, "O65–Sn271": 2.05, "O65–H272": 1.01, "O96–Sn271": 1.97, "O131–Sn271": 2.05, "O238–Sn271": 2.08}, "broken_bonds_angstrom": {"In22–O65": 2.89, "In35–O65": 4.06, "In37–O100": 3.02, "In39–O72": 3.26}}]}, "charge 0": {"r²SCAN": [{"eV_higher": 0.41, "net_spin_moment_mu_B": 0, "new_bonds_angstrom": {"In35–Sn271": 3.19, "In37–O218": 2.35, "In39–O117": 2.22, "Zn44–O104": 2.29, "Zn55–Sn271": 2.94, "O65–Sn271": 2.1, "O65–H272": 1.01, "O96–Sn271": 2.04, "O131–Sn271": 2.08, "O238–Sn271": 2.2}, "broken_bonds_angstrom": {"In22–O65": 2.91, "In35–O65": 4.12, "In37–O100": 3.03, "In39–O72": 3.25}}, {"eV_higher": 0.93, "net_spin_moment_mu_B": 0, "new_bonds_angstrom": {"In37–O218": 2.37, "In39–O117": 2.23, "Zn46–H272": 1.64, "Zn55–O65": 2.27, "O65–Sn271": 1.97, "O96–Sn271": 1.94, "O131–Sn271": 1.97, "O238–Sn271": 2.06, "Sn271–H272": 1.85}, "broken_bonds_angstrom": {"In22–O65": 3.35, "In37–O100": 2.94, "In39–O72": 3.23, "Zn46–O92": 2.75}}, {"eV_higher": 1.01, "net_spin_moment_mu_B": 0, "new_bonds_angstrom": {"Zn46–H272": 1.59, "O65–Sn271": 1.96, "O96–Sn271": 1.94, "O131–Sn271": 1.99, "O238–Sn271": 2.06, "Sn271–H272": 1.83}, "broken_bonds_angstrom": {"Zn46–O65": 2.89}}, {"eV_higher": 1.39, "net_spin_moment_mu_B": 0, "new_bonds_angstrom": {"Ga9–H272": 1.8, "Zn49–O88": 2.23, "O65–Sn271": 2.0, "O96–Sn271": 1.95, "O131–Sn271": 1.99, "O238–Sn271": 2.05, "Sn271–H272": 1.79}}]}}, "run_times": ["r²SCAN relaxation in our DFT code, 61 runs (270 to 271 atoms): 71 to 829 s each on 16 vCPUs (AMD EPYC, AMD EPYC 9755, Intel Xeon, Intel Xeon 6975P-C).", "search of the defect's forms with the learned potential PET-MAD, 6 runs (270 to 271 atoms): 205 to 478 s each on 16 vCPUs (AMD EPYC, Intel Xeon).", "r²SCAN single point with a search for lower states in our DFT code, 10 runs (270 to 271 atoms): 125 to 774 s each on 16 vCPUs (AMD EPYC, Intel Xeon).", "r²SCAN rough single points on the proposed forms in our DFT code, 13 runs (270 to 271 atoms): 32 to 221 s each on 16 vCPUs (AMD EPYC, Intel Xeon, Intel Xeon 6975P-C).", "relaxations with a learned potential, and not DFT, 14 runs (270 to 271 atoms): 6 to 27 s each on one shared H100.", "HSE06 relaxation in our DFT code, 4 runs (270 to 271 atoms): 19 to 95 s each on one H200.", "HSE06 single point with a search for lower states in our DFT code, 3 runs (270 to 271 atoms): 35 to 44 s each on one H200.", "HSE06 relaxation in our DFT code, 2 runs (270 atoms): 436 to 1,187 s each on 16 vCPUs (AMD EPYC, Intel Xeon).", "HSE06 relaxation in our DFT code (270 atoms): 659 s on 32 vCPUs (AMD EPYC).", "HSE06 single point with a search for lower states in our DFT code (270 atoms): 964 s on 32 vCPUs (AMD EPYC).", "HISS single point with a search for lower states in our DFT code, 2 runs (270 atoms): 52 to 63 s each on one H100.", "TASK single point with a search for lower states in our DFT code (270 atoms): 13 s on one H100.", "TASK single point with a search for lower states in our DFT code, 4 runs (270 to 271 atoms): 129 to 893 s each on 16 vCPUs (AMD EPYC, Intel Xeon).", "r²SCAN relaxation in our DFT code, 5 runs (270 to 271 atoms): 12 to 15 s each on one H100.", "HSE06 relaxation in our DFT code, 4 runs (271 atoms): 21 to 35 s each on one H100.", "HSE06 single point with a search for lower states in our DFT code, 3 runs (271 atoms): 38 to 74 s each on one H100.", "HISS single point with a search for lower states in our DFT code, 3 runs (271 atoms): 827 to 2,085 s each on 32 vCPUs (AMD EPYC, Intel Xeon).", "r²SCAN displacements of hydrogen in our DFT code (271 atoms): 403 s on 16 vCPUs (AMD EPYC)."]}